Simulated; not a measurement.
{"formula": "Pd6AlSn2", "space_group": "P-62m", "property": "electric field gradients and quadrupole couplings", "method": {"name": "r²SCAN", "program": "our DFT code", "known_error": "In our tests on 74 crystals, 83 quadrupole couplings of various elements lay typically 10% from the measured ones, and within 25% four times in five, though small ones can be far off."}, "notes": ["The gradients are for atoms at rest. Vzz is the tensor's principal value of largest size. A coupling is the size of eQVzz/h, for the isotope's tabulated quadrupole moment Q (Stone, IAEA, INDC(NDS)-0833, 2021). A site's number counts its element's sites in the structure's order.", "Spin–orbit coupling is left out, which can move the gradients at and beside Sn. In our tests it moved some heavy elements' by next to nothing, and Bi's in Bi₂Se₃ by over half."], "caution": "Some of these results are doubtful; see the notes after them.", "values": {"sites": {"Pd1": {"Vzz_1e21_V_per_m2": 3.15, "asymmetry": 0.77, "isotope": "105Pd", "quadrupole_coupling_size_MHz": 50.3, "highest_NQR_line_MHz": 13.8}, "Pd2": {"Vzz_1e21_V_per_m2": 3.88, "asymmetry": 0.54, "isotope": "105Pd", "quadrupole_coupling_size_MHz": 62.0, "highest_NQR_line_MHz": 17.7}, "Al": {"Vzz_1e21_V_per_m2": -0.09, "asymmetry": 0.0, "Vzz_axis": "along c", "isotope": "27Al", "quadrupole_coupling_size_MHz": 0.327, "highest_NQR_line_MHz": 0.098}, "Sn": {"Vzz_1e21_V_per_m2": 12.7, "asymmetry": 0.0}}}, "structure": {"cell": {"a": 7.068, "c": 3.38}, "sites": [["Pd", "3f", 0.3785, 0, 0], ["Pd", "3g", 0.7424, 0, 0.5], ["Al", "1a", 0, 0, 0], ["Sn", "2d", "1/3", "2/3", 0.5]], "relaxed_in": "r²SCAN", "starting_structure": "a calculated one from the Alexandria database"}, "ground_state": {"method": "r²SCAN", "program": "our DFT code", "energy_above_hull_meV_per_atom": 4, "magnetic_order": "none"}, "notes_on_the_results": {"notes": ["By Löwdin's projections, Al's p orbital along the axis of Vzz holds 0.69 electrons, and the two across it 0.75 each on average. These counts move charge from anions to cations, so they compare only between sites with like neighbours, and to about 0.03 electron. In our tests an imbalance of under 0.2 electron followed the gradient poorly.", "The gradient at Pd1 and Pd2 is what is left of large parts that cancel. In our repeats of gradients over 0.3 × 10²¹ V/m² that passed our other checks, our DFT code's and VASP's sizes differed by over a quarter at 3 of 36 sites of Pd and 12 of 55 of Pt.", "At Pd1, Pd2 and Sn, a coarser mesh of k-points may change the gradient by up to a quarter, or by 0.04 × 10²¹ V/m² where it is small."]}, "run_times": {"this_property": ["Our DFT code, r²SCAN single point with electric field gradients (9 atoms, 3,456 k-points): 21 s on 16 vCPUs (AMD EPYC).", "Our DFT code, r²SCAN single point with electric field gradients (9 atoms, 1,539 k-points): 38 s on 4 vCPUs (AMD EPYC).", "Our DFT code, r²SCAN single point (9 atoms, 735 k-points): 33 s on 4 vCPUs (AMD EPYC).", "Together these used 10 vCPU-minutes."]}}